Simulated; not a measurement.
{"material": "amorphous Ti₀.₆Nb₀.₄O₂.₂ on InGaAs₂", "family": "amorphous insulators on silicon, germanium and other cubic channels", "design": {"channel": "InGaAs2", "host": "Ti", "guest": "Nb", "share": 0.4, "nitrogen": 0}, "what": "one periodic stack of amorphous Ti₀.₆Nb₀.₄O₂.₂ and InGaAs₂(001), with two interfaces", "formula": "Ga24In24Nb18Ti27As40O111", "method": "A stack is periodic, with two abrupt interfaces on InGaAs₂(001), and has no native oxide, interlayer, hydrogen or fixed charge. Both of the channel's faces end in Ga and In. The insulator has just enough extra anions to take the electrons of the faces' cut bonds. The channel is an unstrained, ordered cell of eight atoms, and not a random alloy. The insulator was melted and quenched between the faces by the learned potential PET-MAD, with every mass set to 25 u, under restraints that keep the channel whole, its back bonds free of anions, the anions apart and the film unpolarised. Then r²SCAN relaxed it for up to about eight steps at one k-point, with the channel's inner planes held, and lined up the two sides by the potentials at their atoms. The insulator's edges are medians over 6 cells of the glass alone, which PET-MAD quenched and r²SCAN relaxed. They are from PBE0 with 1/ε∞ of exact exchange, in one snapshot of PET-MAD's zero-point and 300 K vibrations. The channel's edges are HSE06's at r²SCAN's lattice, with the valence edge raised as spin–orbit coupling raises r²SCAN's. The code is our DFT code, but for the channel's lattice and spin–orbit shift and the glass's ε∞, which are VASP's.", "check_against_measurements": {"summary": "This method failed its check, against internal photoemission from one group on 12 channels and photoemission from seven groups on silicon. Between channels, a change in the insulator's conduction edge over the channel's valence edge was 0.68 eV off (root mean square), where 0.5 was allowed and predicting no change gives 0.70. A change of insulator was 0.69 eV off for electrons, against 0.64, and 0.87 for holes, against 0.92. Without silica, both were about twice as far off as predicting no change. Against internal photoemission, the conduction edges of insulators other than silica lay 0.5 eV too low on silicon, on average, and 0.5 eV too high on germanium. Barriers for holes were 0.7 eV too high on average, and Al₂O₃'s and HfO₂'s on silicon 0.9 to 2.3 eV too high. Nine of the alloy channels weren't compared, SiGe among them. The channel's gap, which the barrier for electrons subtracts, is unchecked, as are the density, the permittivity and the bonds.", "properties": {}}, "caveats": ["The potential feels no long-range field, and it sets where the ions near the interface end up, and so the interface's dipole. Melting eight pairs again in r²SCAN moved their mean barriers by up to 0.7 eV, and the standard errors leave that out.", "A stack has a gap if r²SCAN gives it over 0.3 eV at its one k-point. The others are averaged in, and the mean is unsound if they are the majority.", "By our own rule, a cell is partly crystallised if its cations' strongest Bragg peak is over half a perfect crystal's. Glassy ones have 0.15 to 0.4 of it, and some lie between.", "The hybrid's gaps of these glasses can miss those of real films by about 2 eV either way. Silica's is 9.9 eV against a measured 8.9 (Afanas'ev and Stesmans, 2000)."], "this_stack": {"electron_barrier_ev": 1.228, "hole_barrier_ev": 3.256, "r2scan_gap_at_one_k_point_ev": 1.19}, "mean_of_all_stacks": {"electron_barrier_ev": 1.382, "hole_barrier_ev": 3.1, "percent_with_a_gap": 100.0}, "partly_crystallised": false, "strongest_bragg_peak_of_the_cations": 0.273, "mean_atom_of_the_channel_faces": {"bonds_to_insulator_anions": 2.188, "bonds_to_insulator_cations": 0.125, "bonds_along_the_face": 0.0, "share_with_under_four_bonds": 0.0}, "largest_force_left_ev_angstrom": 0.119, "quench_ps": 14.1, "structure_from_learned_potential": {"lattice_angstrom": [[11.782, 0.0, 0.0], [0.0, 11.782, 0.0], [0.0, 0.0, 35.866]], "sites_fractional": [["Ga", 0.99, 0.0062, 0.4065], ["In", 0.3197, 0.2775, 0.4092], ["Ga", 0.0402, 0.4341, 0.4196], ["In", 0.2242, 0.718, 0.4067], ["Ga", 0.5152, 0.9598, 0.4191], ["In", 0.7797, 0.2941, 0.4158], ["Ga", 0.5006, 0.494, 0.4056], ["In", 0.7946, 0.7715, 0.4023], ["As", 0.14, 0.3529, 0.3679], ["As", 0.41, 0.1121, 0.3725], ["As", 0.1148, 0.8774, 0.3701], ["As", 0.3859, 0.6274, 0.3674], ["As", 0.6256, 0.3741, 0.3686], ["As", 0.8768, 0.1383, 0.3704], ["As", 0.6218, 0.868, 0.3682], ["As", 0.9118, 0.6173, 0.3704], ["Ga", 0.0019, 0.2488, 0.3283], ["In", 0.2576, 0.0077, 0.3307], ["Ga", 0.9981, 0.7506, 0.3277], ["In", 0.2496, 0.5002, 0.3276], ["Ga", 0.5059, 0.2469, 0.3293], ["In", 0.7497, 0.005, 0.3288], ["Ga", 0.5011, 0.7516, 0.3272], ["In", 0.7587, 0.5103, 0.3301], ["As", 0.1151, 0.125, 0.2874], ["As", 0.385, 0.375, 0.2874], ["As", 0.1151, 0.625, 0.2874], ["As", 0.385, 0.875, 0.2874], ["As", 0.6151, 0.125, 0.2874], ["As", 0.885, 0.375, 0.2874], ["As", 0.6151, 0.625, 0.2874], ["As", 0.885, 0.875, 0.2874], ["Ga", 0.0, 0.0, 0.2464], ["In", 0.25, 0.25, 0.2464], ["Ga", 0.0, 0.5, 0.2464], ["In", 0.25, 0.75, 0.2464], ["Ga", 0.5, 0.0, 0.2464], ["In", 0.75, 0.25, 0.2464], ["Ga", 0.5, 0.5, 0.2464], ["In", 0.75, 0.75, 0.2464], ["As", 0.1151, 0.375, 0.2053], ["As", 0.385, 0.125, 0.2053], ["As", 0.1151, 0.875, 0.2053], ["As", 0.385, 0.625, 0.2053], ["As", 0.6151, 0.375, 0.2053], ["As", 0.885, 0.125, 0.2053], ["As", 0.6151, 0.875, 0.2053], ["As", 0.885, 0.625, 0.2053], ["Ga", 0.0, 0.25, 0.1642], ["In", 0.25, 0.0, 0.1642], ["Ga", 0.0, 0.75, 0.1642], ["In", 0.25, 0.5, 0.1642], ["Ga", 0.5, 0.25, 0.1642], ["In", 0.75, 0.0, 0.1642], ["Ga", 0.5, 0.75, 0.1642], ["In", 0.75, 0.5, 0.1642], ["As", 0.1151, 0.125, 0.1232], ["As", 0.385, 0.375, 0.1232], ["As", 0.1151, 0.625, 0.1232], ["As", 0.385, 0.875, 0.1232], ["As", 0.6151, 0.125, 0.1232], ["As", 0.885, 0.375, 0.1232], ["As", 0.6151, 0.625, 0.1232], ["As", 0.885, 0.875, 0.1232], ["Ga", 0.0005, 0.9998, 0.0825], ["In", 0.2456, 0.2556, 0.0808], ["Ga", 0.0011, 0.4999, 0.0846], ["In", 0.2487, 0.7514, 0.08], ["Ga", 0.4973, 0.0002, 0.0822], ["In", 0.7482, 0.2507, 0.0831], ["Ga", 0.4837, 0.5148, 0.0829], ["In", 0.7383, 0.7618, 0.0814], ["As", 0.1151, 0.3918, 0.0412], ["As", 0.379, 0.1198, 0.0414], ["As", 0.1129, 0.8837, 0.0387], ["As", 0.386, 0.6389, 0.0371], ["As", 0.6082, 0.387, 0.0486], ["As", 0.88, 0.1192, 0.0429], ["As", 0.6064, 0.8838, 0.0363], ["As", 0.8879, 0.6342, 0.0468], ["Ga", 0.9883, 0.2621, 0.0094], ["In", 0.2622, 0.9848, 0.9953], ["Ga", 0.0034, 0.7436, 0.0023], ["In", 0.224, 0.5434, 0.9974], ["Ga", 0.5096, 0.2464, 0.0102], ["In", 0.7302, 0.0277, 0.997], ["Ga", 0.4917, 0.7887, 0.9844], ["In", 0.7613, 0.5012, 0.0109], ["O", 0.5527, 0.9352, 0.5947], ["O", 0.2019, 0.0655, 0.5078], ["O", 0.4925, 0.1279, 0.5043], ["O", 0.3619, 0.0648, 0.5953], ["Nb", 0.698, 0.7592, 0.7046], ["Ti", 0.7687, 0.0208, 0.7515], ["Ti", 0.0069, 0.128, 0.8381], ["O", 0.125, 0.916, 0.5683], ["Nb", 0.4071, 0.9049, 0.5778], ["O", 0.3965, 0.4143, 0.4306], ["O", 0.113, 0.5809, 0.4334], ["O", 0.5135, 0.0649, 0.944], ["O", 0.7452, 0.0671, 0.8001], ["O", 0.678, 0.4583, 0.9603], ["O", 0.7213, 0.2401, 0.4686], ["O", 0.5636, 0.5414, 0.5716], ["O", 0.4463, 0.9629, 0.8872], ["O", 0.6854, 0.6564, 0.6651], ["O", 0.0947, 0.3191, 0.9179], ["O", 0.0268, 0.7792, 0.4779], ["O", 0.0374, 0.9812, 0.8133], ["O", 0.0559, 0.1053, 0.4411], ["Ti", 0.0895, 0.9918, 0.677], ["Ti", 0.5968, 0.5827, 0.9279], ["O", 0.2899, 0.193, 0.4625], ["O", 0.7419, 0.6585, 0.9323], ["Ti", 0.0803, 0.3955, 0.6543], ["O", 0.4841, 0.5337, 0.6405], ["O", 0.1256, 0.6761, 0.593], ["Nb", 0.7909, 0.8077, 0.9333], ["O", 0.5153, 0.4484, 0.9117], ["O", 0.6764, 0.6108, 0.511], ["Ti", 0.0974, 0.17, 0.9307], ["O", 0.1508, 0.6112, 0.9046], ["O", 0.0967, 0.6465, 0.9802], ["O", 0.2679, 0.6663, 0.8326], ["O", 0.4329, 0.7472, 0.5708], ["O", 0.1193, 0.9568, 0.7246], ["O", 0.1795, 0.5975, 0.5227], ["Ti", 0.8516, 0.4317, 0.6019], ["O", 0.7577, 0.9825, 0.4934], ["Ti", 0.1529, 0.8224, 0.607], ["O", 0.7137, 0.4448, 0.6243], ["Ti", 0.3802, 0.0727, 0.9179], ["O", 0.8601, 0.339, 0.9878], ["O", 0.0968, 0.2666, 0.6254], ["O", 0.8925, 0.4171, 0.4281], ["O", 0.0412, 0.2139, 0.5199], ["O", 0.3792, 0.9675, 0.4528], ["O", 0.9509, 0.0512, 0.6703], ["O", 0.7506, 0.8877, 0.6758], ["Ti", 0.3565, 0.0688, 0.49], ["O", 0.6522, 0.1979, 0.99], ["O", 0.3329, 0.359, 0.7504], ["Nb", 0.1318, 0.6785, 0.8592], ["O", 0.5609, 0.6506, 0.8827], ["O", 0.9459, 0.121, 0.9307], ["O", 0.8463, 0.5462, 0.5679], ["Nb", 0.0829, 0.6392, 0.482], ["O", 0.7574, 0.7559, 0.4599], ["O", 0.9436, 0.4546, 0.6413], ["O", 0.755, 0.1227, 0.6276], ["O", 0.3722, 0.8737, 0.9711], ["O", 0.2379, 0.0698, 0.9413], ["O", 0.4364, 0.3107, 0.9708], ["Ti", 0.5503, 0.6739, 0.5464], ["Nb", 0.8713, 0.8796, 0.4864], ["O", 0.2656, 0.4538, 0.9469], ["O", 0.5966, 0.5873, 0.4335], ["Nb", 0.3923, 0.3652, 0.9239], ["O", 0.2647, 0.7486, 0.4635], ["O", 0.8413, 0.8453, 0.8186], ["O", 0.1211, 0.3945, 0.7023], ["Ti", 0.7973, 0.0389, 0.6677], ["Ti", 0.7269, 0.3117, 0.963], ["O", 0.9051, 0.8185, 0.8986], ["O", 0.1813, 0.4883, 0.6308], ["O", 0.0829, 0.8623, 0.6495], ["Ti", 0.3915, 0.812, 0.481], ["O", 0.0293, 0.2645, 0.8086], ["O", 0.7469, 0.1074, 0.7096], ["Nb", 0.031, 0.4243, 0.8078], ["Ti", 0.8263, 0.6202, 0.5241], ["O", 0.6763, 0.0607, 0.8758], ["O", 0.8876, 0.2183, 0.8617], ["O", 0.4878, 0.7138, 0.8039], ["O", 0.6101, 0.052, 0.4444], ["O", 0.177, 0.1668, 0.5715], ["O", 0.9789, 0.9766, 0.5092], ["O", 0.5544, 0.7398, 0.7244], ["Nb", 0.6204, 0.5723, 0.6208], ["O", 0.3008, 0.8549, 0.6146], ["O", 0.1128, 0.3452, 0.4579], ["O", 0.2946, 0.6187, 0.7512], ["Ti", 0.0378, 0.2587, 0.5732], ["Nb", 0.2599, 0.1663, 0.6163], ["O", 0.183, 0.8191, 0.7834], ["O", 0.7353, 0.2514, 0.9181], ["O", 0.3896, 0.2149, 0.9016], ["Ti", 0.6039, 0.7301, 0.8425], ["O", 0.3252, 0.4848, 0.6843], ["O", 0.6595, 0.7175, 0.5928], ["O", 0.9097, 0.9739, 0.7493], ["Ti", 0.7334, 0.9574, 0.8349], ["O", 0.3263, 0.5062, 0.5824], ["O", 0.8801, 0.29, 0.583], ["Ti", 0.9684, 0.8656, 0.8526], ["O", 0.9068, 0.5233, 0.7943], ["Nb", 0.6544, 0.1179, 0.4901], ["O", 0.0924, 0.1871, 0.9806], ["Nb", 0.8626, 0.6817, 0.7912], ["O", 0.4704, 0.6833, 0.4999], ["Ti", 0.8093, 0.1108, 0.5799], ["O", 0.5157, 0.6457, 0.963], ["O", 0.8517, 0.7704, 0.5284], ["O", 0.3398, 0.3004, 0.6302], ["O", 0.0832, 0.4851, 0.8526], ["O", 0.8881, 0.0075, 0.8624], ["Ti", 0.0789, 0.0372, 0.5416], ["O", 0.5159, 0.8128, 0.4477], ["O", 0.7991, 0.9549, 0.5804], ["Nb", 0.1254, 0.1988, 0.4748], ["O", 0.9785, 0.7636, 0.7665], ["Nb", 0.5908, 0.9597, 0.9106], ["O", 0.7119, 0.1409, 0.5422], ["O", 0.1338, 0.4684, 0.7746], ["O", 0.2042, 0.0797, 0.6558], ["O", 0.6178, 0.8234, 0.5308], ["Nb", 0.8235, 0.1304, 0.8978], ["O", 0.7223, 0.6627, 0.8201], ["O", 0.608, 0.8825, 0.8155], ["O", 0.1016, 0.125, 0.8742], ["Nb", 0.1784, 0.5383, 0.5727], ["O", 0.68, 0.8436, 0.8793], ["O", 0.7845, 0.6887, 0.7432], ["O", 0.9482, 0.568, 0.4955], ["O", 0.3965, 0.8661, 0.7639], ["Nb", 0.2506, 0.4617, 0.7311], ["O", 0.8785, 0.8081, 0.9764], ["O", 0.2906, 0.4036, 0.8802], ["Ti", 0.6786, 0.862, 0.574], ["Ti", 0.6131, 0.6915, 0.4672], ["O", 0.672, 0.9003, 0.7458], ["O", 0.3761, 0.9206, 0.5237], ["Ti", 0.3441, 0.4564, 0.6356], ["O", 0.079, 0.4128, 0.5661], ["O", 0.9821, 0.6995, 0.8373], ["Ti", 0.5394, 0.8273, 0.7688], ["O", 0.1176, 0.8322, 0.8694], ["O", 0.757, 0.992, 0.9385], ["O", 0.6113, 0.8439, 0.9479], ["Ti", 0.0454, 0.905, 0.7663], ["Nb", 0.3109, 0.7348, 0.7847], ["O", 0.8929, 0.9079, 0.4322], ["Ti", 0.1674, 0.4483, 0.9019], ["O", 0.9723, 0.1024, 0.576]]}, "structure_after_r2scan": {"lattice_angstrom": [[11.782, 0.0, 0.0], [0.0, 11.782, 0.0], [0.0, 0.0, 35.866]], "sites_fractional": [["Ga", 0.9906, 0.0023, 0.4061], ["In", 0.3188, 0.2746, 0.4095], ["Ga", 0.0394, 0.4276, 0.4203], ["In", 0.2209, 0.7125, 0.407], ["Ga", 0.5134, 0.952, 0.4192], ["In", 0.7777, 0.2903, 0.4156], ["Ga", 0.4994, 0.4914, 0.4058], ["In", 0.7931, 0.7662, 0.4022], ["As", 0.1404, 0.3497, 0.3683], ["As", 0.412, 0.11, 0.3728], ["As", 0.1151, 0.8735, 0.3701], ["As", 0.3861, 0.6272, 0.3682], ["As", 0.6247, 0.3713, 0.3688], ["As", 0.8779, 0.1364, 0.3705], ["As", 0.6218, 0.8639, 0.3685], ["As", 0.9127, 0.6155, 0.3702], ["Ga", 0.0019, 0.2485, 0.3283], ["In", 0.2577, 0.0074, 0.3312], ["Ga", 0.9971, 0.7492, 0.3275], ["In", 0.2493, 0.4994, 0.3282], ["Ga", 0.5045, 0.246, 0.3292], ["In", 0.7491, 0.004, 0.329], ["Ga", 0.5, 0.7499, 0.3269], ["In", 0.7578, 0.509, 0.3304], ["As", 0.1151, 0.125, 0.2874], ["As", 0.385, 0.375, 0.2874], ["As", 0.1151, 0.625, 0.2874], ["As", 0.385, 0.875, 0.2874], ["As", 0.6151, 0.125, 0.2874], ["As", 0.885, 0.375, 0.2874], ["As", 0.6151, 0.625, 0.2874], ["As", 0.885, 0.875, 0.2874], ["Ga", 0.0, 0.0, 0.2464], ["In", 0.25, 0.25, 0.2464], ["Ga", 0.0, 0.5, 0.2464], ["In", 0.25, 0.75, 0.2464], ["Ga", 0.5, 0.0, 0.2464], ["In", 0.75, 0.25, 0.2464], ["Ga", 0.5, 0.5, 0.2464], ["In", 0.75, 0.75, 0.2464], ["As", 0.1151, 0.375, 0.2053], ["As", 0.385, 0.125, 0.2053], ["As", 0.1151, 0.875, 0.2053], ["As", 0.385, 0.625, 0.2053], ["As", 0.6151, 0.375, 0.2053], ["As", 0.885, 0.125, 0.2053], ["As", 0.6151, 0.875, 0.2053], ["As", 0.885, 0.625, 0.2053], ["Ga", 0.0, 0.25, 0.1642], ["In", 0.25, 0.0, 0.1642], ["Ga", 0.0, 0.75, 0.1642], ["In", 0.25, 0.5, 0.1642], ["Ga", 0.5, 0.25, 0.1642], ["In", 0.75, 0.0, 0.1642], ["Ga", 0.5, 0.75, 0.1642], ["In", 0.75, 0.5, 0.1642], ["As", 0.1151, 0.125, 0.1232], ["As", 0.385, 0.375, 0.1232], ["As", 0.1151, 0.625, 0.1232], ["As", 0.385, 0.875, 0.1232], ["As", 0.6151, 0.125, 0.1232], ["As", 0.885, 0.375, 0.1232], ["As", 0.6151, 0.625, 0.1232], ["As", 0.885, 0.875, 0.1232], ["Ga", 0.9996, 0.9997, 0.0824], ["In", 0.2474, 0.2532, 0.0811], ["Ga", 0.0024, 0.4979, 0.0844], ["In", 0.2519, 0.7476, 0.08], ["Ga", 0.4986, 0.9979, 0.0817], ["In", 0.7516, 0.2471, 0.0835], ["Ga", 0.4861, 0.5142, 0.0823], ["In", 0.7388, 0.7602, 0.081], ["As", 0.1149, 0.3869, 0.0407], ["As", 0.3792, 0.1168, 0.0412], ["As", 0.1095, 0.8761, 0.0396], ["As", 0.3857, 0.6353, 0.0346], ["As", 0.6139, 0.3866, 0.0491], ["As", 0.8776, 0.114, 0.0414], ["As", 0.6042, 0.8785, 0.0345], ["As", 0.8868, 0.6288, 0.0461], ["Ga", 0.9874, 0.2572, 0.009], ["In", 0.253, 0.9817, 0.9973], ["Ga", 0.0052, 0.7335, 0.0022], ["In", 0.2225, 0.5338, 0.996], ["Ga", 0.5144, 0.2454, 0.0125], ["In", 0.7268, 0.0218, 0.9946], ["Ga", 0.4888, 0.7883, 0.9806], ["In", 0.7654, 0.4935, 0.0087], ["O", 0.5656, 0.9146, 0.5875], ["O", 0.2013, 0.053, 0.5076], ["O", 0.4906, 0.1158, 0.5046], ["O", 0.3697, 0.0503, 0.593], ["Nb", 0.708, 0.745, 0.7034], ["Ti", 0.7745, 0.9967, 0.7486], ["Ti", 0.0119, 0.1071, 0.8365], ["O", 0.1288, 0.9057, 0.5704], ["Nb", 0.4167, 0.8915, 0.576], ["O", 0.3953, 0.4115, 0.4309], ["O", 0.112, 0.5749, 0.4345], ["O", 0.5333, 0.0508, 0.9432], ["O", 0.7557, 0.0442, 0.7968], ["O", 0.6745, 0.4468, 0.9586], ["O", 0.7154, 0.2334, 0.468], ["O", 0.5643, 0.5238, 0.5707], ["O", 0.4465, 0.9481, 0.8892], ["O", 0.6889, 0.653, 0.6611], ["O", 0.089, 0.2999, 0.9149], ["O", 0.0246, 0.7724, 0.4797], ["O", 0.0413, 0.9614, 0.8103], ["O", 0.0565, 0.098, 0.4416], ["Ti", 0.1012, 0.9808, 0.678], ["Ti", 0.5892, 0.5675, 0.9269], ["O", 0.2911, 0.1835, 0.4625], ["O", 0.7366, 0.6436, 0.9335], ["Ti", 0.0874, 0.3827, 0.6538], ["O", 0.4868, 0.5284, 0.6395], ["O", 0.1359, 0.6661, 0.5957], ["Nb", 0.7897, 0.7903, 0.9334], ["O", 0.5085, 0.4323, 0.9116], ["O", 0.6806, 0.5945, 0.5099], ["Ti", 0.0995, 0.1518, 0.9306], ["O", 0.1535, 0.5903, 0.9029], ["O", 0.1012, 0.6435, 0.9782], ["O", 0.27, 0.6425, 0.8304], ["O", 0.4338, 0.7308, 0.5687], ["O", 0.1277, 0.9509, 0.7261], ["O", 0.1804, 0.5901, 0.5242], ["Ti", 0.8564, 0.4234, 0.6031], ["O", 0.7563, 0.9737, 0.4947], ["Ti", 0.1648, 0.8123, 0.6091], ["O", 0.7156, 0.4341, 0.6242], ["Ti", 0.3831, 0.0391, 0.9257], ["O", 0.8613, 0.3355, 0.9857], ["O", 0.1048, 0.2544, 0.6254], ["O", 0.8918, 0.4112, 0.429], ["O", 0.0479, 0.2091, 0.5211], ["O", 0.3782, 0.9569, 0.4521], ["O", 0.9645, 0.0417, 0.6691], ["O", 0.7669, 0.8758, 0.6756], ["Ti", 0.3552, 0.0571, 0.4896], ["O", 0.6528, 0.1928, 0.9892], ["O", 0.3328, 0.3284, 0.7527], ["Nb", 0.134, 0.6538, 0.8575], ["O", 0.5677, 0.6292, 0.88], ["O", 0.9512, 0.0964, 0.9292], ["O", 0.8486, 0.5399, 0.5695], ["Nb", 0.0861, 0.634, 0.4831], ["O", 0.7611, 0.7486, 0.4601], ["O", 0.9506, 0.4462, 0.6419], ["O", 0.7615, 0.1078, 0.6275], ["O", 0.3803, 0.8964, 0.9662], ["O", 0.2279, 0.0492, 0.9421], ["O", 0.437, 0.309, 0.9739], ["Ti", 0.5463, 0.6543, 0.544], ["Nb", 0.8718, 0.8741, 0.486], ["O", 0.26, 0.4342, 0.9464], ["O", 0.6013, 0.5829, 0.4326], ["Nb", 0.3892, 0.3447, 0.926], ["O", 0.2614, 0.7386, 0.4641], ["O", 0.8464, 0.8244, 0.8168], ["O", 0.1285, 0.3729, 0.7014], ["Ti", 0.8104, 0.0258, 0.6672], ["Ti", 0.7283, 0.302, 0.9613], ["O", 0.9032, 0.7933, 0.8971], ["O", 0.1925, 0.4775, 0.6326], ["O", 0.0964, 0.8484, 0.6523], ["Ti", 0.3924, 0.7976, 0.481], ["O", 0.0337, 0.2443, 0.8064], ["O", 0.7599, 0.0933, 0.7091], ["Nb", 0.0342, 0.4023, 0.8058], ["Ti", 0.8264, 0.6106, 0.525], ["O", 0.6824, 0.0444, 0.8721], ["O", 0.8919, 0.1958, 0.8596], ["O", 0.4895, 0.6937, 0.8029], ["O", 0.6098, 0.0405, 0.4456], ["O", 0.1793, 0.151, 0.5718], ["O", 0.9792, 0.9686, 0.5099], ["O", 0.5664, 0.7097, 0.7244], ["Nb", 0.6236, 0.5618, 0.6188], ["O", 0.3133, 0.8427, 0.6146], ["O", 0.1132, 0.3357, 0.4575], ["O", 0.3034, 0.5915, 0.7496], ["Ti", 0.0411, 0.2488, 0.5735], ["Nb", 0.2685, 0.1505, 0.6151], ["O", 0.1883, 0.7939, 0.7799], ["O", 0.7439, 0.2337, 0.9174], ["O", 0.3839, 0.1868, 0.9104], ["Ti", 0.6095, 0.7118, 0.8405], ["O", 0.3413, 0.4454, 0.6851], ["O", 0.6627, 0.7021, 0.5867], ["O", 0.9109, 0.9386, 0.7455], ["Ti", 0.7395, 0.938, 0.8328], ["O", 0.3312, 0.4896, 0.5816], ["O", 0.8846, 0.2843, 0.5833], ["Ti", 0.9678, 0.8408, 0.8529], ["O", 0.91, 0.5013, 0.7919], ["Nb", 0.6523, 0.1113, 0.4904], ["O", 0.0897, 0.1819, 0.9794], ["Nb", 0.8708, 0.6601, 0.7899], ["O", 0.4678, 0.663, 0.4974], ["Ti", 0.8094, 0.098, 0.5791], ["O", 0.5022, 0.6433, 0.9577], ["O", 0.8375, 0.7653, 0.5302], ["O", 0.3502, 0.2844, 0.6263], ["O", 0.0888, 0.4655, 0.85], ["O", 0.8929, 0.9853, 0.8609], ["Ti", 0.0822, 0.0253, 0.5428], ["O", 0.5153, 0.8018, 0.4476], ["O", 0.7999, 0.9448, 0.5766], ["Nb", 0.1279, 0.1905, 0.475], ["O", 0.9875, 0.7385, 0.7661], ["Nb", 0.5972, 0.9489, 0.9081], ["O", 0.7125, 0.1362, 0.5421], ["O", 0.136, 0.4478, 0.7724], ["O", 0.216, 0.0661, 0.6554], ["O", 0.6117, 0.8024, 0.5235], ["Nb", 0.8287, 0.1115, 0.8968], ["O", 0.7253, 0.6446, 0.8166], ["O", 0.6147, 0.862, 0.8122], ["O", 0.1051, 0.1054, 0.8723], ["Nb", 0.1848, 0.5287, 0.5737], ["O", 0.6815, 0.8267, 0.8764], ["O", 0.7962, 0.6734, 0.74], ["O", 0.9509, 0.5629, 0.4973], ["O", 0.4002, 0.8377, 0.7596], ["Nb", 0.2592, 0.4335, 0.7313], ["O", 0.8798, 0.7955, 0.9751], ["O", 0.2905, 0.373, 0.8803], ["Ti", 0.6939, 0.8387, 0.5638], ["Ti", 0.6159, 0.6847, 0.4672], ["O", 0.6684, 0.8829, 0.7413], ["O", 0.3768, 0.9058, 0.5226], ["Ti", 0.3527, 0.4393, 0.6354], ["O", 0.0838, 0.4046, 0.5681], ["O", 0.9816, 0.6728, 0.8367], ["Ti", 0.5434, 0.8021, 0.7663], ["O", 0.1183, 0.8091, 0.8667], ["O", 0.7613, 0.9775, 0.9358], ["O", 0.6152, 0.832, 0.9459], ["Ti", 0.0519, 0.8851, 0.7655], ["Nb", 0.316, 0.7092, 0.7827], ["O", 0.8924, 0.9046, 0.4327], ["Ti", 0.1677, 0.4245, 0.9004], ["O", 0.973, 0.0938, 0.5758]]}, "definitions": "The barrier for holes is the channel's valence edge less the insulator's, and that for electrons is the insulator's conduction edge less the channel's. By our own rule, the glass's valence edge passes over one filled level for every 20 anions, which in oxides usually puts it 0.2 to 0.7 eV under the highest, and with nitrogen can put it further. Its conduction edge passes over up to as many empty levels that are spread over fewer than ten atoms.", "run_times": ["r²SCAN and HSE06 on the channel's crystal in our DFT code (8 atoms): 279 s on 16 vCPUs (AMD EPYC).", "melt, quench and vibrations of the glass with PET-MAD, 6 runs (96 atoms): 1,550 to 1,651 s each on 4 vCPUs (AMD EPYC).", "r²SCAN relaxation of the glass in our DFT code, 6 runs (96 atoms): 234 to 542 s each on 16 vCPUs (AMD EPYC).", "levels of the glass in our DFT code, once with HSE06 and twice with dielectric-dependent PBE0, 6 runs (96 atoms): 279 to 1,022 s each on 16 vCPUs (AMD EPYC, Intel Xeon).", "melt and quench of the insulator on the channel with PET-MAD, 10 runs (244 atoms): 596 to 1,836 s each on 16 vCPUs (AMD EPYC, Intel Xeon).", "r²SCAN relaxation of the stack in our DFT code, 10 runs (244 atoms): 278 to 617 s each on 16 vCPUs (AMD EPYC, Intel Xeon)."]}